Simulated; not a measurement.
{"formula": "La3CdAlS7", "space_group": "P6_3", "property": "electronic permittivity and Born charges", "method": {"name": "HSE06 perturbation theory, with the ions held, on the structure from r²SCAN", "program": "dft", "known_error": "In our tests of HSE06 on 19 crystals without moments, the electronic permittivity was typically 2% from the measured one, and at worst 35% too low."}, "notes": ["The indices and the reflectance, at normal incidence, hold well below the gap and above the vibrations, and the polarisability is by Clausius and Mossotti's relation. A single permittivity is a mean over directions, and the single index and the reflectance follow from the mean electronic permittivity. The principal indices are listed lowest first, and the birefringence is their spread.", "Tensors have x along a and y in the plane of a and b, and a Born tensor is that of the atom at its site's listed position, with a row for each direction of the field. An element's sites are numbered in the structure's order.", "The structure's stability wasn't tested in HSE06.", "The remaining notes are on the crystal's structure and ground state.", "The gap in r²SCAN is typically 20 to 30% too narrow, by our tests."], "values": {"electronic_permittivity": 6.07, "refractive_index": 2.46, "principal_refractive_indices": [2.461, 2.461, 2.466], "birefringence": 0.005, "reflectance_below_the_gap": 0.178, "electronic_polarisability_Å3_per_formula_unit": 42.4, "electronic_permittivity_tensor": [[6.06, 0, 0], [0, 6.06, 0], [0, 0, 6.08]], "born_charges_e": [{"site": "La", "mean": 4.19, "tensor": [[3.7, -0.12, 0.27], [-0.05, 4.95, 0.55], [0.28, 0.18, 3.93]]}, {"site": "Cd", "mean": 2.42, "tensor": [[2.2, -0.01, 0], [0.01, 2.2, 0], [0, 0, 2.87]]}, {"site": "Al", "mean": 2.61, "tensor": [[2.41, 0.08, 0], [-0.08, 2.41, 0], [0, 0, 3.01]]}, {"site": "S1", "mean": -2.39, "tensor": [[-2.22, -0.01, 0], [0.01, -2.22, 0], [0, 0, -2.72]]}, {"site": "S2", "mean": -2.68, "tensor": [[-2.85, -0.07, 0.12], [-0.16, -2.25, -0.28], [0, -0.25, -2.95]]}, {"site": "S3", "mean": -2.39, "tensor": [[-2.65, 0.24, 0.26], [0.3, -2.48, -0.21], [0.36, -0.19, -2.03]]}]}, "structure": {"cell": {"a": 10.26, "c": 6.2}, "sites": [["La", "6c", 0.1405, 0.3775, 0], ["Cd", "2a", 0, 0, 0.2839], ["Al", "2b", "1/3", "2/3", 0.4206], ["S", "2b", "1/3", "2/3", 0.7811], ["S", "6c", 0.095, 0.2481, 0.5484], ["S", "6c", 0.1037, 0.5825, 0.273]], "relaxed_in": "r²SCAN", "starting_structure": "a calculated one from the Materials Project"}, "ground_state": {"method": "r²SCAN", "program": "dft", "energy_above_hull_meV_per_atom": 10, "magnetic_order": "none"}, "run_times": {"this_property": ["HSE06 single point (24 atoms, 12 k-points): 43 s on 16 vCPUs (Intel Xeon).", "HSE06 DFPT permittivity and Born charges with their ground state (24 atoms, 12 k-points, further k-points of its own for the field's response): 1.7 min on 32 vCPUs (Intel Xeon).", "Together these used 65 vCPU-minutes."]}}